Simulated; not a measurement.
{"formula": "Zr6N", "space_group": "P-31m", "property": "optical response and colour of a metal", "method": {"name": "r²SCAN", "program": "dft", "known_error": "In our tests on 21 metals, its reflectance near 633 nm missed the measured one by 4 percentage points in the median, but by 19 to 28 in copper, TiN and AuAl₂, and in an earlier test by 38 in VN."}, "notes": ["The spectrum is that of independent particles, without local fields or spin–orbit coupling. The free electrons' damping isn't calculated, but taken as 0.1 eV. The transitions between bands are smeared by 0.1 eV, and their lifetimes, which would smooth peaks and dips, are left out.", "A reflectance is a flat surface's at normal incidence, and the colour is that of its mirror reflection in daylight. They and ε are means over polarisations. The film is free-standing and has that mean ε, and the sunlight is AM1.5G. The sphere is far smaller than the wavelength, and a value for a range is a mean over photon energy.", "The lowest plasmon is taken as the first energy at which ε₁ rises through zero with an ε₂ under 2, or under 5 if that zero is sharp. The strongest peak of energy loss can lie far higher. Over 8 eV ε₁ often grazes zero, so the plasmon can be many eV wide, and another zero could have counted. Its energy hasn't been tested against measurement."], "structure": {"cell": {"a": 5.686, "c": 5.177}, "sites": [["Zr", "6k", 0.3255, 0, 0.2494], ["N", "1a", 0, 0, 0]], "relaxed_in": "r²SCAN", "starting_structure": "a calculated one, made by putting other elements into a structure from the Materials Project or the Crystallography Open Database and relaxing it with the learned potential PET-OMat"}, "values": {"unscreened_plasma_energy_of_free_electrons_eV": 2.49, "least_unscreened_plasma_energy_over_polarisations_eV": 2.36, "polarisation_of_plasmon_and_onset": "along c", "lowest_plasmon_eV": 16.14, "interband_onset_eV": null, "reflectance_percent": {"450 nm": 55, "550 nm": 58, "633 nm": 58, "650 nm": 58}, "permittivity_at_633_nm": {"ε1": -0.53, "ε2": 25}, "interband_ε2": {"0.5 eV": 59, "0.75 eV": 54, "1 eV": 41, "1.25 eV": 34, "1.5 eV": 32, "2 eV": 24, "3 eV": 13, "5 eV": 8.3}, "plasmonic_quality_−ε1/ε2_at_633_nm": 0.02, "colour_CIELAB": {"L*": 81, "a*": -1, "b*": 2, "C*": 2}, "sunlight_absorbed_by_an_opaque_piece_percent": 41, "daylight_through_a_10_nm_film_percent": 19, "width_of_hyperbolic_range_eV": 0.0, "absorption_of_a_small_sphere_in_water_um2_per_um3": {"400 to 700 nm": 15, "700 to 1350 nm": 4.1}, "mean_interband_ε2_from_800_to_2500_nm": 43}, "ground_state": {"method": "r²SCAN", "program": "dft", "energy_above_hull_meV_per_atom": 18, "magnetic_order": "none"}, "notes_on_the_results": {"notes": ["The free electrons' plasma energy is 2.49 eV (2.4 across c and 2.7 along c). The plasmon is given for light polarised along c, where the crystal conducts best. That polarisation's ε₁ first rises through zero at 0.24 eV, but with an ε₂ of 84 that is too damped to count as a plasmon. The lowest zero that is sharp, or has little loss, is the plasmon at 16.14 eV.", "Up to 8 eV, the mean ε₂ of the transitions between bands has a local peak of 60 at 0.5 eV. For light polarised along c, the ε₂ of the transitions between bands is already over 1 at 0.3 eV, the lowest energy that is looked at, so no onset is given. A clear window, in which it stays under 1 just above the plasmon, is looked for only where the plasmon lies under 5 eV.", "At 633 nm, by axis, ε is 1.7 + 25i across c and −5.0 + 25i along c. Depending on the polarisation, it reflects 56% across c and 61% along c, a contrast of 5 points.", "The absorption of a small sphere of it in water has no strong, clear peak between 0.5 and 5 eV, but rises to 53 μm² per μm³ by 5 eV. The sphere's plasmon needs ε₁ near −3.5 and a small ε₂.", "From 0.80 eV to 2.18 eV, ε₁ is negative for one polarisation and positive for another, and that is the widest of several such stretches. But to count as hyperbolic it has to be larger in size than ε₂ in both, and no such range is 0.05 eV wide. Within that stretch it comes nearest at 1.04 eV, where ε is 11 + 35i across c and −8.6 + 48i along c."]}, "run_times": {"this_property": ["r²SCAN single point with independent-particle optics (7 atoms, 576 k-points, 72 empty bands): 13 min on 4 vCPUs (AMD EPYC)."]}}